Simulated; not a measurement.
{"material": "amorphous Zn₄₆Al₃₀In₁₇Hf₇ oxide", "family": "amorphous oxide semiconductors", "design": {"base": "Zn", "second": "Hf", "second_percent": 7, "third": "In", "third_percent": 17, "fourth": "Al", "fourth_percent": 30}, "nominal_atomic_percent": {"Al": 13.02, "Hf": 3.04, "In": 7.38, "O": 56.62, "Zn": 19.96}, "method": "The learned potential PET-MAD-S 1.6 cooled 6 melts of about 98 atoms (starting temperature 2900 to 3500 K) at 63 to 77 K/ps, with its pressure corrected to DFT's, to 45% of their starting temperature, and then to 300 K in a few ps. r²SCAN+rVV10 then relaxed each glass's atoms and volume at 0 K. Springs kept the hot anions from pairing. So fast a quench leaves more disorder than a real glass has, and the composition may really crystallise or unmix. VASP then calculated the cells in r²SCAN+rVV10 at one k-point, without spin. A cell counts as relaxed if no force is over 0.15 eV/Å. A learned potential proposes how the ions follow a strain or a field, and directions in which it slides are pinned. That can leave one cell's modulus a fifth too high. The moduli are Voigt's averages, an upper bound. Neighbours are counted within 1.32 times the cation's usual distance to its three nearest anions, and their means are over the cations. The mean bond length averages each kind of bond's median. The formation energy is from the elements' crystals and molecules, whose runs had their own cutoff and k-meshes, with no correction. The electrons' responses are plain r²SCAN's. The spectrum is of independent electrons on a finer mesh, with the empty bands raised by HSE06's shift. Tauc's line is fitted where α is 30,000 to 200,000 per cm, and no gap is given where it ends well below the cells' lowest transitions. The index is at 633 nm, from ε∞ in a finite field, with that spectrum's dispersion.", "check_against_measurements": {"summary": "Against measurements on dense films and bulk glasses of oxides and oxynitrides, this method's mean error, and its root-mean-square error in a change, were: density 1% low and 5% (45 cases); Young's modulus 18% low and 21% (29 cases); index 1% high and 3% (34 cases); dielectric constant κ 3% low and 37% (76 cases); Tauc gap 13% low and 23% (31 cases, and 1 with no value). Over amorphous materials of all sorts, they were 1% high and 2% for 50 bond lengths, and 1% high and 13% for 53 coordination numbers. No formation energy or thermal conductivity was compared.", "properties": {"density": {"bar": "met", "least_change_taken_as_resolved": "12%"}, "Young's modulus": {"bar": "missed, with an error in a change of 21% (23% among films), against a bar of 11% and 64% for predicting no change", "least_change_taken_as_resolved": "26%"}, "refractive index": {"bar": "missed, with an error in a change of 4.1% among films, against a bar of 3.5% and 19% for predicting no change", "least_change_taken_as_resolved": "7%"}, "dielectric constant κ": {"bar": "missed, with an error in a change of 37% (45% among films), against a bar of 15% and 90% for predicting no change", "least_change_taken_as_resolved": "57%"}, "mean bond length": {"bar": "missed, with an error in a change of 2.7% among films, against a bar of 2% and 22% for predicting no change", "least_change_taken_as_resolved": "4%"}, "mean coordination number": {"bar": "missed, with an error in a change of 13% (15% among films), against a bar of 10% and 69% for predicting no change", "least_change_taken_as_resolved": "17%"}}}, "density_g_per_cm3": {"mean": 5.445, "standard_error": 0.032, "cells": 6}, "youngs_modulus_gpa": {"mean": 115.991, "standard_error": 4.874, "cells": 6}, "refractive_index": {"mean": 1.906, "standard_error": 0.002, "cells": 4}, "static_dielectric_constant": {"mean": 13.869, "standard_error": 0.51, "cells": 4}, "mean_coordination": {"mean": 4.641, "standard_error": 0.033, "cells": 6}, "mean_bond_length_angstrom": {"mean": 1.972, "standard_error": 0.003, "cells": 6}, "formation_energy_ev_per_atom": {"mean": -2.331, "standard_error": 0.008, "cells": 6}, "reuss_lower_bound_on_youngs_modulus_gpa": 107.022, "neighbours": {"Al": {"O": {"number": 4.416, "median_distance_angstrom": 1.785}}, "Hf": {"O": {"number": 5.944, "median_distance_angstrom": 2.085}}, "In": {"O": {"number": 5.465, "median_distance_angstrom": 2.144}}, "O": {"Al": {"number": 1.018, "median_distance_angstrom": 1.785}, "Hf": {"number": 0.32, "median_distance_angstrom": 2.085}, "In": {"number": 0.704, "median_distance_angstrom": 2.144}, "Zn": {"number": 1.515, "median_distance_angstrom": 1.994}}, "Zn": {"O": {"number": 4.288, "median_distance_angstrom": 1.994}}}, "notes_on_the_results": {"remarks": ["HSE06's highest filled and lowest empty levels at Γ, which may be a defect's, lie 3.45, 3.14, 3.36, 3.39 eV apart in the cells. It puts the six levels on each side of the gap 1.24 eV further apart, on average, than r²SCAN does.", "No Tauc gap is given, since the fitted line ends below the cells' lowest transitions.", "The cells' own indices are 1.902, 1.912, 1.903, 1.909, and those cells' mean density is 5.402 g/cm³."]}, "run_times": ["melt and quench on the learned potential PET-MAD-S 1.6 (with VASP's single points, to correct its pressure), 6 runs (97 to 99 atoms): 2,785 to 5,234 s each on 16 vCPUs (AMD EPYC).", "r²SCAN+rVV10 relaxation in VASP, 6 runs (97 to 99 atoms): 451 to 3,749 s each on 16 vCPUs (AMD EPYC, Intel Xeon).", "r²SCAN response to a field in VASP, 4 runs (97 to 99 atoms): 1,046 to 1,882 s each on 16 vCPUs (AMD EPYC, Intel Xeon).", "r²SCAN+rVV10 force constants in VASP, 4 runs (97 to 99 atoms): 1,126 to 1,796 s each on 16 vCPUs (AMD EPYC, Intel Xeon).", "r²SCAN+rVV10 elastic constants in VASP, 6 runs (97 to 99 atoms): 1,496 to 4,586 s each on 16 vCPUs (AMD EPYC, Intel Xeon).", "HSE06 levels in VASP, 4 runs (97 to 99 atoms): 313 to 390 s each on 16 vCPUs (AMD EPYC, Intel Xeon).", "r²SCAN optical spectrum in VASP, 4 runs (97 to 99 atoms): 816 to 1,779 s each on 16 vCPUs (AMD EPYC, Intel Xeon)."]}